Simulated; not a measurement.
{"series": "CH2CHCH(CH2)O*, on the clean faces of conductors", "what_changes": "the face", "about": "These values are gathered from the members' own records, and the series may have further members that aren't given here. A pair of members is compared in the methods that have both. The methods disagree on it if two put it in opposite orders, each by more than any stated margin, and it's otherwise too close to tell if one is within that margin. Signs are counted likewise. A percentage is null where the mean size is within the margin. Agreement between methods doesn't show that they're right.", "quantities": [{"quantity": "the energy of 4 CH4(g) + H2O(g) → CH2CHCH(CH2)O* + 6 H2(g), in eV", "methods_and_checks": ["Plane-wave PAW DFT. rev-vdW-DF2 made the structures and vibrations, from starts that learned potentials proposed, and r²SCAN+rVV10, optB88-vdW and RPBE are single points on those structures. optB88-vdW is close kin to rev-vdW-DF2, so their agreement shows little, and RPBE has no dispersion, so it binds large fragments too weakly. A star marks what is adsorbed. Each fragment is alone in its cell on a clean face, where a film that grows is crowded and rough. Energies are electronic, with no zero-point energy unless they say so. Against 9 binding energies of H, O and small molecules on Ru, Rh and Ir, derived from measurements, the mean absolute error was 0.33 eV (29% of the mean size) in rev-vdW-DF2, 0.49 (43%) in r²SCAN+rVV10, 0.33 (29%) in optB88-vdW and 0.29 (25%) in RPBE. In rev-vdW-DF2, all of them were too strong. RPBE's error is mostly that of NH₃ and two alkanes, which it binds too weakly or not at all. In rev-vdW-DF2, 7 differences between them of over 0.2 eV (0.61 on average) were 25% off, and 100% had the right sign. So rev-vdW-DF2 missed our pass mark (0.2 eV and 25%, with differences under 50% off and 85% right in sign). Trends between faces are barely tested. No measured case had a halogen, a precursor or a large ligand, or was on Mo or a compound."], "members": [{"member": "Ir(100)", "rev-vdW-DF2": 2.61, "r²SCAN+rVV10": 2.75, "optB88-vdW": 2.6, "RPBE": 4.68}, {"member": "Ir(111)", "rev-vdW-DF2": 3.19, "r²SCAN+rVV10": 3.42, "optB88-vdW": 3.19, "RPBE": 5.27}, {"member": "Mo(110)", "rev-vdW-DF2": 1.95, "r²SCAN+rVV10": 2.14, "optB88-vdW": 1.99, "RPBE": 4.1}, {"member": "Rh(100)", "rev-vdW-DF2": 3.06, "r²SCAN+rVV10": 3.23, "optB88-vdW": 3.02, "RPBE": 5.13}], "agreement": {"margin": 0.05, "all methods but RPBE": {"on_each_member's_sign": {"agree": 4, "disagree": 0}, "on_each_pair's_order": {"agree": 6, "disagree": 0}}, "all methods": {"on_each_member's_sign": {"agree": 4, "disagree": 0}, "on_each_pair's_order": {"agree": 6, "disagree": 0}}, "r²SCAN+rVV10 against rev-vdW-DF2": {"on_each_member's_sign": {"agree": 4, "disagree": 0}, "on_each_pair's_order": {"agree": 6, "disagree": 0}, "mean_difference": 0.183, "mean_absolute_difference_as_percent_of_the_mean_size": 6.8, "mean_absolute_difference_in_changes_between_members_as_percent_of_their_mean_size": 7.0}, "optB88-vdW against rev-vdW-DF2": {"on_each_member's_sign": {"agree": 4, "disagree": 0}, "on_each_pair's_order": {"agree": 6, "disagree": 0}, "mean_difference": -0.0025, "mean_absolute_difference_as_percent_of_the_mean_size": 0.8, "mean_absolute_difference_in_changes_between_members_as_percent_of_their_mean_size": 6.0}, "RPBE against rev-vdW-DF2": {"on_each_member's_sign": {"agree": 4, "disagree": 0}, "on_each_pair's_order": {"agree": 6, "disagree": 0}, "mean_difference": 2.09, "mean_absolute_difference_as_percent_of_the_mean_size": 77.4, "mean_absolute_difference_in_changes_between_members_as_percent_of_their_mean_size": 6.0}}}]}